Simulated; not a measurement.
{"formula": "VCuAu", "space_group": "P4/nmm", "property": "altermagnetism and spin splitting", "method": {"name": "r²SCAN", "program": "dft", "known_error": "Its classing of a given order agreed with a second analysis for all 137 antiferromagnets in our tests, so it is as sure as the calculated order and structure."}, "notes": ["The values leave out spin–orbit coupling."], "caution": "The crystal's structure or ground state is in some doubt; see the notes after the results.", "values": {"is_altermagnet": false, "largest_spin_moment_within_a_sphere_μB": 1.28}, "structure": {"origin_choice": 2, "cell": {"a": 2.708, "c": 11.702}, "sites": [["V", "2c", 0.25, 0.25, 0.0857], ["Cu", "2c", 0.25, 0.25, 0.4317], ["Au", "2c", 0.25, 0.25, 0.7366]], "relaxed_in": "r²SCAN", "starting_structure": "a calculated one from the Alexandria database"}, "ground_state": {"method": "r²SCAN", "program": "dft", "energy_above_hull_meV_per_atom": 80, "magnetic_order": "antiferromagnetic"}, "notes_on_the_results": {"notes": ["In the calculated order, spins are opposed in all of the V–V pairs at 2.71 Å and in half at 2.77 Å. The real crystal's pattern can be another.", "It isn't an altermagnet, since a translation takes one spin's atoms to the other's, which makes the two spins' bands the same at every k-point. None of the orders that were searched is one.", "The remaining notes are on the crystal's structure and ground state.", "Only some starts reach its moments, and DFT often gives such a metal moments that the real one lacks, so this one's may not be real.", "In its magnetic order, a distortion strains the crystal by up to 0.5%, which is averaged out in the structure that is given."]}}